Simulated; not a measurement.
{"formula": "ZnIr2S4", "space_group": "Fd-3m", "property": "band gap", "method": {"name": "HSE06, without phonons or spin–orbit coupling, but for the values that name the coupling", "program": "dft", "known_error": "In our tests on nine compounds of Pd, Pt or Ir without moments, none an oxide, fluoride or chloride, HSE06 missed the measured gap by 0.3 eV on average, either way."}, "notes": ["In our tests on eight semiconductors of Ru or Ir, HSE06's gaps were 0.3 eV wider than measured on average, and r²SCAN's were the nearer in six.", "HSE06's band edges were sought on its k-mesh, at points where the ground state's bands lie at or near their edges, and where its own levels pointed to a narrower gap. So a place that symmetry doesn't fix is usually taken from those bands, and is only rough.", "The change that spin–orbit coupling makes to the gap is from HSE06 made self-consistent with it.", "Coordinates of k are in the reciprocal axes of the conventional cell."], "structure": {"origin_choice": 2, "cell": {"a": 9.996}, "sites": [["Zn", "8a", 0.125, 0.125, 0.125], ["Ir", "16d", 0.5, 0.5, 0.5], ["S", "32e", 0.2633, 0.2633, 0.2633]], "relaxed_in": "r²SCAN", "starting_structure": "a calculated one from the Open Quantum Materials Database"}, "values": {"band_gap_eV": 2.13, "gap_type": "direct", "valence_top_at": "near k = (0.94, 0, 0)", "conduction_bottom_at": "near k = (0.94, 0, 0)", "least_direct_gap_eV": 2.13, "band_gap_with_spin_orbit_eV": 2.13, "least_direct_gap_with_spin_orbit_eV": 2.13}, "ground_state": {"method": "r²SCAN", "program": "dft", "energy_above_hull_meV_per_atom": 3, "band_gap_eV": 1.26, "band_gap_with_spin_orbit_eV": 1.29, "magnetic_order": "none"}, "run_times": {"this_property": ["HSE06 single point with band energies, 2 runs (14 atoms, bands at 1 k-point): 10 s (16 k-points) and 28 s (4×4×4 k-mesh) on 16 vCPUs (AMD EPYC).", "HSE06+SOC single point with band energies (14 atoms, 16 k-points, bands at 1 k-point): 82 s on 16 vCPUs (AMD EPYC).", "Together these used 32 vCPU-minutes."]}}